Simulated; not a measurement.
{"formula": "Sr4Pd2Cu", "space_group": "Cm", "property": "plasma frequency and Fermi velocity", "method": {"name": "r²SCAN", "program": "The DFT code and BoltzTraP2 26.3.1", "known_error": "In our tests on 28 metals, its plasma frequencies missed the measured ones by 13% in the median and were mostly too high, most of all in the magnets Fe and FeSn, at 1.7 and 2.6 times the measured."}, "notes": ["BoltzTraP2 interpolated the bands from 355 irreducible k-points. The sums over the Fermi surface are at 300 K, without spin–orbit coupling. The plasma frequency is Drude's, unscreened. All electrons are taken to have one mean free path λ, which isn't calculated. Correlations that make electrons heavier are left out."], "values": {"plasma_frequency_eV": 2.48, "rms_fermi_velocity_1e5_m_per_s": 4.32, "resistivity_times_mean_free_path_1e-16_ohm_m2": 36.9, "lowest_plasma_frequency_eV": 2.0, "highest_plasma_frequency_eV": 2.9, "resistivity_times_mean_free_path_along_best_axis_1e-16_ohm_m2": 27.6, "resistivity_times_mean_free_path_along_worst_axis_1e-16_ohm_m2": 53.9}, "structure": {"cell": {"a": 12.29, "b": 9.179, "c": 8.283, "beta": 108.72}, "sites": [["Sr", "2a", 0, 0, 0], ["Sr", "2a", 0.0101, 0, 0.5061], ["Sr", "2a", 0.4889, 0, 0.9917], ["Sr", "2a", 0.5006, 0, 0.5038], ["Sr", "4b", 0.221, 0.2451, 0.8594], ["Sr", "4b", 0.2408, 0.2472, 0.3639], ["Pd", "2a", 0.2776, 0, 0.1378], ["Pd", "2a", 0.2896, 0, 0.64], ["Pd", "4b", 0.4327, 0.2592, 0.714], ["Cu", "2a", 0.7796, 0, 0.1355], ["Cu", "2a", 0.8069, 0, 0.6531]], "relaxed_in": "r²SCAN", "starting_structure": "a calculated one from the Alexandria database"}, "ground_state": {"method": "r²SCAN", "program": "dft", "energy_above_hull_meV_per_atom": 49, "magnetic_order": "none"}, "notes_on_the_results": {"notes": ["The plasma frequency is 2.90 eV at 8° from [10−1], 2.46 at 20° from the normal to the ab plane and 2.00 along b, with a root mean square of 2.48. On their own k-mesh, these sums have 0.40 states per eV and atom at the Fermi level.", "The resistivity times λ is 27.6 × 10⁻¹⁶ Ω m² at 10° from a, 37.5 at 10° from the normal to the ab plane and 53.9 along b, with a harmonic mean of 36.9."]}, "run_times": {"this_property": ["r²SCAN single point with band energies, 5 runs (14 atoms, 100 k-points): from 30 s (bands at 55 k-points) to 70 s (bands at 320 k-points) on 16 vCPUs, summing to 4.4 min.", "BoltzTraP2, band interpolation and Boltzmann transport, 3 runs (14 atoms, 6 bands): from 2 s (55 irreducible k-points) to 3 s (355 irreducible k-points) on 4 vCPUs (AMD EPYC), summing to 8 s.", "Together these used 71 vCPU-minutes."]}}